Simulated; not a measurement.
{"material": "amorphous Mg₇₀Ga₂₀Zn₁₀", "nominal_atomic_percent": {"Ga": 20.0, "Mg": 70.0, "Zn": 10.0}, "how_its_cells_were_made": "The learned potential PET-MAD-S 1.6 cooled 6 melts of about 100 atoms (starting temperature 1000 to 1300 K) at 11 to 14 K/ps, with its pressure corrected to DFT's, to 45% of their starting temperature, and then to 300 K in a few ps. VASP, in r²SCAN at one k-point, without spin, then relaxed each glass's atoms and volume at 0 K. So fast a quench leaves more disorder than a real glass has, and the composition may really crystallise or unmix.", "cell": "Number 1 of 6. One cell's values scatter about the glass's.", "atoms_in_the_cell": {"Ga": 20, "Mg": 70, "Zn": 10}, "structure": {"method": "A learned potential's quench, relaxed in r²SCAN by VASP.", "cubic_cell_side_angstrom": 12.697, "positions_angstrom": {"Ga": [[1.71, 12.13, 1.24], [5.09, 9.6, 10.98], [9.25, 11.07, 4.01], [2.18, 9.09, 7.71], [11.1, 9.51, 7.23], [11.66, 10.61, 4.9], [0.15, 3.75, 12.62], [2.35, 1.31, 7.05], [5.85, 6.04, 7.9], [5.41, 11.02, 6.44], [4.78, 7.81, 3.24], [2.82, 3.35, 0.44], [2.45, 5.54, 4.64], [9.27, 10.56, 8.89], [12.43, 5.97, 4.39], [10.24, 0.57, 0.52], [9.17, 8.62, 2.23], [12.43, 1.78, 7.35], [3.1, 5.4, 9.58], [12.6, 7.79, 11.26]], "Mg": [[8.46, 3.55, 11.17], [0.84, 4.32, 6.61], [3.54, 9.38, 5.26], [0.95, 4.09, 2.72], [0.36, 10.03, 9.6], [5.31, 2.23, 2.89], [11.0, 3.44, 4.96], [8.27, 5.37, 5.99], [7.17, 0.32, 4.72], [4.12, 0.82, 0.54], [9.96, 5.83, 3.1], [10.27, 3.33, 8.21], [7.9, 9.24, 10.85], [6.15, 11.66, 12.27], [10.45, 0.27, 5.97], [6.39, 7.97, 5.78], [11.19, 5.19, 10.76], [4.04, 3.71, 7.6], [6.42, 11.37, 9.14], [12.56, 1.49, 1.58], [6.55, 10.11, 3.75], [9.4, 8.31, 4.98], [7.1, 3.39, 8.0], [2.93, 11.33, 11.51], [6.64, 8.85, 0.86], [7.92, 3.5, 3.63], [0.86, 3.49, 9.62], [0.58, 8.2, 5.76], [8.51, 11.26, 1.37], [8.41, 0.7, 8.17], [3.45, 11.4, 8.45], [8.95, 12.35, 11.05], [11.54, 11.36, 2.15], [1.07, 9.36, 0.55], [12.35, 11.95, 11.91], [8.07, 10.64, 6.47], [5.71, 3.37, 0.04], [10.45, 8.08, 9.7], [0.63, 6.74, 8.8], [3.88, 7.82, 0.4], [3.96, 12.52, 4.45], [6.44, 1.45, 10.41], [4.05, 5.17, 2.21], [8.45, 5.91, 9.22], [10.94, 6.36, 6.93], [11.82, 8.49, 3.03], [5.07, 8.8, 8.29], [3.21, 6.66, 7.03], [0.88, 11.47, 6.72], [3.96, 10.51, 1.91], [11.26, 1.99, 11.02], [5.26, 5.25, 5.09], [1.64, 5.92, 12.04], [5.85, 6.98, 10.64], [1.38, 10.65, 3.61], [2.74, 8.26, 10.33], [1.26, 0.41, 9.48], [10.34, 3.52, 1.07], [7.2, 6.61, 3.06], [3.21, 2.88, 4.9], [11.9, 6.39, 0.9], [5.21, 0.93, 7.41], [8.89, 6.63, 12.48], [7.67, 1.5, 0.93], [3.61, 2.19, 10.36], [10.65, 9.28, 12.62], [11.21, 12.42, 8.9], [1.98, 7.56, 2.82], [0.54, 1.04, 4.57], [9.88, 1.11, 3.21]], "Zn": [[7.9, 4.5, 1.19], [6.0, 2.72, 5.52], [1.49, 1.47, 11.96], [8.59, 8.15, 7.64], [5.61, 4.23, 10.06], [2.49, 1.71, 2.59], [8.62, 2.38, 5.96], [6.16, 6.13, 0.52], [5.99, 12.33, 2.25], [4.15, 5.29, 11.94]]}}, "density": {"method": "The volume that VASP's r²SCAN gave after the learned potential's quench.", "known_error": "Against 31 measured amorphous metals it was 3% high on average, and its root-mean-square error in a change was 9%.", "g_per_cm3": 3.04}, "resistivity": {"method": "Calculated by the Kubo–Greenwood formula, in r²SCAN without spin, by our plane-wave PAW DFT code, at 500 eV on a shifted 3×3×3 mesh. The formula's delta function is broadened to a half-width of 0.1 eV at 1/e of its height. The conductivity is averaged over the axes. The structure is VASP's relaxed one, with no thermal motion, so the temperature enters only by the Fermi function. Spin–orbit coupling, localisation beyond the cell, and a real sample's impurities, voids and surfaces are left out.", "known_error": "It narrowly missed our bar on 93 measured amorphous metals with under 40% of Mn, Fe and Co. It was about 10% low on average, and the root-mean-square error of the logarithm was 26% (32% among films), against 53% for one constant. By a split made afterwards, the 71 that are based on transition metals give 21% against 28%, with 83% of clearly different pairs in the right order, where our bar is 85%. All ten that measure over 300 µΩ cm came out at 0.4 to 0.7 of that. Only one of the 93 held nitrogen, and none was a boride or phosphide of an early transition metal.", "cautions": ["Some of these results are doubtful; see the notes after them."], "at_300_k_microohm_cm": 71.5, "at_other_broadenings_microohm_cm": {"0.05 eV": 86.3, "0.2 eV": 67.2, "0.4 eV": 70.1}, "notes_on_the_results": {"cautions": ["In this cell, the program found no broadening at which the conductivity is level at 300 K.", "Halving or doubling the broadening changes it by over a fifth, so it isn't converged.", "Among the 16 checked alloys that were calculated at under 100 µΩ cm, one constant did nearly as well as this method (27% against 24%), and so good a conductor can need a larger cell."]}}, "density_of_states": {"method": "Our sums over the same levels, in r²SCAN without spin, by our plane-wave PAW DFT code, each broadened by exp(−x²/s²) with s = 0.15 eV, and counting both spins.", "known_error": "It wasn't checked against measurements. A measured Sommerfeld coefficient is larger than the bare one, by the electrons' coupling to vibrations and spins.", "at_the_fermi_level_per_ev_and_atom": 0.34}, "run_times": ["r²SCAN ground state and Kubo–Greenwood sums in our DFT code (100 atoms): 212 s on 16 vCPUs (AMD EPYC)."]}